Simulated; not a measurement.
{"formula": "CuMgO2", "space_group": "I4_1/amd", "property": "altermagnetism and spin splitting", "method": {"name": "r²SCAN+U (U = 3 eV on Cu)", "program": "dft", "known_error": "Its classing of a given order agreed with a second analysis for all 137 antiferromagnets in our tests, so it is as sure as the calculated order and structure."}, "notes": ["In the calculated order, spins are opposed in half of the Cu–Cu pairs at 3.09 Å and in all at 4.03 Å. The real crystal's pattern can be another.", "The remaining notes are on the crystal's structure and ground state.", "In our tests on ten oxides and oxychlorides of divalent Cu, the gap in r²SCAN with a U missed measured ones by 0.4 eV on average, and was from 1.0 too narrow to 0.4 too wide.", "r²SCAN+U can choose the wrong magnetic order, or give one to a crystal that really has none."], "structure": {"origin_choice": 2, "cell": {"a": 4.028, "c": 9.375}, "sites": [["Cu", "4a", 0, 0.75, 0.125], ["Mg", "4b", 0, 0.25, 0.375], ["O", "8e", 0, 0.25, 0.1412]], "relaxed_in": "r²SCAN+U (U = 3 eV on Cu)", "starting_structure": "a calculated one from the Alexandria database"}, "values": {"is_altermagnet": false, "largest_spin_moment_within_a_sphere_μB": 0.62}, "ground_state": {"method": "r²SCAN+U", "program": "dft", "energy_above_hull_meV_per_atom": 49, "magnetic_order": "antiferromagnetic"}, "notes_on_the_results": {"notes": ["It isn't an altermagnet, since a translation takes one spin's atoms to the other's, which makes the two spins' bands the same at every k-point. None of the orders that were searched is one.", "The remaining notes are on the crystal's structure and ground state.", "Another structure of this formula, one from the Materials Project in space group Cmme, lies 20 meV per atom below the crystal."]}}